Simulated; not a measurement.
{"formula": "WP2O7", "space_group": "Pa-3", "property": "band gap and magnetic moments under pressure", "method": {"name": "r²SCAN+U (U = 3 eV on W), from cells of slightly less and more volume with the shape and atoms relaxed, at 0 K", "program": "dft", "known_error": "In our tests of r²SCAN on nine mostly stiff crystals without moments, the gap's dE/d ln V was on average 1.0 eV from the measured one and its dE/dP 7 meV per GPa, though a soft crystal's error per GPa can be many times that, and those tests say nothing of a magnet's slopes."}, "notes": ["The slopes leave out spin–orbit coupling, which can change them.", "The remaining notes are on the crystal's structure and ground state.", "A real form can lie above another if it is made at high pressure or temperature. DFT can also misrank two forms, as r²SCAN puts rutile above anatase, and hcp Co above bcc.", "The gap in r²SCAN+U may be too narrow, but a U on Mo or W can also open a gap in a crystal that is really a metal.", "The magnetic orders were compared without spin–orbit coupling, which is strong on W, and can change which is lowest.", "r²SCAN+U can choose the wrong magnetic order, or give one to a crystal that really has none."], "caution": "Some of these results are doubtful; see the notes after them.", "values": {"gap_slope_with_pressure_meV_per_GPa": null, "gap_slope_with_log_volume_eV": null, "least_direct_gap_slope_with_log_volume_eV": null, "log_moment_slope_with_log_volume": null, "hydrostatic_bulk_modulus_GPa": null}, "structure": {"cell": {"a": 8.292}, "sites": [["W", "4a", 0, 0, 0], ["P", "8c", 0.39, 0.39, 0.39], ["O", "4b", 0.5, 0.5, 0.5], ["O", "24d", 0.0547, 0.7183, 0.4094]], "relaxed_in": "r²SCAN+U (U = 3 eV on W)", "starting_structure": "a calculated one from the Materials Project"}, "ground_state": {"method": "r²SCAN+U", "program": "dft", "energy_above_hull_meV_per_atom": 38, "band_gap_eV": 1.79, "band_gap_with_spin_orbit_eV": 1.78, "magnetic_order": "antiferromagnetic"}, "notes_on_the_results": {"notes": ["Under pressure the cell has a strain that costs next to nothing, so no slope is given.", "A small strain leads to a lower energy, so the structure may be unstable, and these results are for it with its symmetry kept.", "The remaining notes are on the crystal's structure and ground state.", "The crystal lies 38 meV per atom above another structure of this formula, one from the Materials Project in space group P2_1."]}, "run_times": {"this_property": ["r²SCAN+U relaxation in a fixed cell, 4 runs (40 atoms, 5×5×5 k-mesh, spin-polarised): from 6.5 min (10 steps) to 10 min (15 steps) on 16 vCPUs (AMD EPYC), summing to 32 min."]}}